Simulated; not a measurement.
{"formula": "C17H15N3O4S", "space_group": "P-1", "property": "band gap", "method": {"name": "HSE06, without phonons or spin–orbit coupling, but for the values that name the coupling", "program": "dft", "known_error": ""}, "notes": ["Coordinates of k are in the reciprocal axes of the conventional cell."], "structure": {"cell": {"a": 7.159, "b": 9.186, "c": 12.96, "alpha": 67.66, "beta": 85.75, "gamma": 73.79}, "sites": [["C", "2i", 0.0143, 0.2734, 0.2995], ["C", "2i", 0.0929, 0.1124, 0.3527], ["C", "2i", 0.0783, 0.6198, 0.643], ["C", "2i", 0.185, 0, 0.2951], ["C", "2i", 0.2084, 0.3857, 0.6145], ["C", "2i", 0.2077, 0.7996, 0.9095], ["C", "2i", 0.2216, 0.5253, 0.5205], ["C", "2i", 0.2678, 0.3507, 0.9862], ["C", "2i", 0.2791, 0.2278, 0.6157], ["C", "2i", 0.2791, 0.288, 0.9029], ["C", "2i", 0.3124, 0.5082, 0.4256], ["C", "2i", 0.3692, 0.2118, 0.521], ["C", "2i", 0.3862, 0.3494, 0.4293], ["C", "2i", 0.3794, 0.8345, 0.058], ["C", "2i", 0.3865, 0.7719, 0.9745], ["C", "2i", 0.4346, 0.3198, 0.0474], ["C", "2i", 0.4548, 0.1936, 0.8809], ["H", "2i", 0.0911, 0.0599, 0.4432], ["H", "2i", 0.0224, 0.3278, 0.2099], ["H", "2i", 0.1035, 0.9101, 0.3084], ["H", "2i", 0.0794, 0.872, 0.9357], ["H", "2i", 0.1303, 0.4222, 1.0033], ["H", "2i", 0.1931, 0.0658, 0.2056], ["H", "2i", 0.2243, 0.8611, 0.8202], ["H", "2i", 0.185, 0.682, 0.9205], ["H", "2i", 0.2649, 0.121, 0.686], ["H", "2i", 0.3314, 0.9297, 0.3307], ["H", "2i", 0.2413, 0.9056, 0.0756], ["H", "2i", 0.3274, 0.6122, 0.3528], ["H", "2i", 0.4274, 0.0916, 0.5186], ["H", "2i", 0.427, 0.3693, 0.1118], ["H", "2i", 0.4622, 0.1426, 0.8173], ["O", "2i", 0.0534, 0.183, 0.8153], ["O", "2i", 0.0922, 0.57, 0.1395], ["O", "2i", 0.4582, 0.8161, 0.6654], ["O", "2i", 0.4779, 0.5575, 0.7422], ["N", "2i", 0.1145, 0.4475, 0.6928], ["N", "2i", 0.1403, 0.6659, 0.541], ["N", "2i", 0.49, 0.3236, 0.3341], ["S", "2i", 0.0689, 0.3296, 0.8248]], "relaxed_in": "r²SCAN+rVV10", "starting_structure": "a measured one from the Crystallography Open Database"}, "values": {"band_gap_eV": 2.93, "gap_type": "indirect", "valence_top_at": "zone-boundary point k = (0, 0, 0.5)", "conduction_bottom_at": "zone-boundary point k = (0.5, 0.5, 0)", "least_direct_gap_eV": 2.97, "least_direct_gap_at": "zone-boundary point k = (0.5, 0.5, 0)", "band_gap_with_spin_orbit_eV": 2.93}, "ground_state": {"method": "r²SCAN+rVV10", "program": "dft", "energy_above_hull_meV_per_atom": 319, "band_gap_eV": 2.18, "magnetic_order": "none"}, "notes_on_the_results": {"notes": ["Spin–orbit coupling doesn't change the gap in r²SCAN on this structure, and so is taken not to change HSE06's.", "The remaining notes are on the crystal's structure and ground state.", "Its volume ends 9% smaller than in the measured structure from which it began. The calculation leaves out thermal and zero-point expansion."]}, "run_times": {"this_property": ["HSE06 single point with band energies (80 atoms, 12 k-points, bands at 6 k-points): 53 s on 32 vCPUs (Intel Xeon).", "r²SCAN single point, 2 runs (80 atoms): 23 s (18 k-points) and 38 s (64 k-points) on 16 vCPUs (Intel Xeon).", "r²SCAN single point with band energies, 3 runs (80 atoms, 18 k-points): from 32 s (bands at 45 k-points) to 46 s (bands at 15 k-points) on 16 vCPUs (Intel Xeon), summing to 2.1 min.", "r²SCAN+SOC single point with band energies (80 atoms, 18 k-points, with a search for the band edges over many further k-points): 31 s on 16 vCPUs (AMD EPYC).", "Together these used 86 vCPU-minutes.", "Of these, the runs added for a study of the band edges with spin–orbit coupling (methods run: r²SCAN, r²SCAN+SOC) used 58 vCPU-minutes.", "A calculation may also rest on runs that weren't added for it."]}}